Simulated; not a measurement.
{"formula": "Sc4C3", "space_group": "I-43d", "property": "pair of antisites", "of": {"defect": "C and Sc on each other's sites", "charge": 0}, "method": {"name": "r²SCAN supercell, relaxed in a fixed cell", "program": "dft", "known_error": "It wasn't checked against measurement; in seven tests a larger cell changed it by up to 0.34 eV, and may change it by more where the two atoms aren't neighbours or leave their sites."}, "notes": ["DFT relaxed at least one pair, and any others may have been relaxed only by a learned potential (PET-OMat).", "Only the neutral defect was calculated, though in a crystal with a gap a charged one may cost less.", "The remaining notes are on the crystal's structure and ground state.", "In an intermetallic compound, boride, carbide or silicide of a transition metal, the gap in r²SCAN can be too wide as well as too narrow."], "caution": "Some of these results are doubtful; see the notes after them.", "values": {"energy_to_exchange_two_nearby_atoms_eV": null}, "structure": {"cell": {"a": 7.203}, "sites": [["Sc", "16c", 0.0491, 0.0491, 0.0491], ["C", "12a", 0.375, 0, 0.25]], "relaxed_in": "r²SCAN", "starting_structure": "a calculated one from the Materials Project"}, "ground_state": {"method": "r²SCAN", "program": "dft", "energy_above_hull_meV_per_atom": 0, "magnetic_order": "none"}, "notes_on_the_results": {"notes": ["Its energy isn't settled. No pair that was calculated stays exchanged: on relaxing, an atom goes back to its own site."]}, "run_times": {"this_property": ["The learned potential PET-OMat, relaxations of a supercell with an antisite pair, 2 runs (70 atoms, 1 defect position): 26 to 37 s each on 16 vCPUs.", "r²SCAN relaxation in a fixed cell, 3 runs (70 atoms, 16 k-points): from 15 min (spin-polarised, 11 steps) to 23 min (19 steps) on 16 vCPUs (AMD EPYC), summing to 56 min.", "r²SCAN single point, 4 runs (70 atoms, 16 k-points, spin-polarised): 2.7 to 6.6 min each on 16 vCPUs, summing to 19 min.", "r²SCAN single point, 2 runs (14 atoms): 8 s (80 k-points) and 9 s (250 k-points) on 4 vCPUs (AMD EPYC).", "Together these used 20 vCPU-hours.", "Its runs, timed or not, include those on the perfect crystal."]}}